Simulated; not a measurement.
{"formula": "KUI6", "space_group": "C2/m", "property": "effective masses", "method": {"name": "r²SCAN+rVV10 without spin–orbit coupling or phonons, as the bare bands' conductivity masses, averaged over each edge's carriers at 300 K", "program": "The DFT code and BoltzTraP2 26.3.1"}, "notes": ["A carrier's mass is the harmonic mean over directions.", "The distance to the next band is the least at one k-point, among the states within 0.1 eV of the edge.", "The moments are held in their order, which a real crystal may have lost at 300 K. Another order, even of nearly the same energy, can halve or double a heavy mass.", "In reality an actinide's 5f bands are much changed by spin–orbit coupling and by correlation, which are left out, so the figures for any edge that is made of them are only a rough guide.", "The remaining notes are on the crystal's structure and ground state.", "A partly filled 5f shell has several states in r²SCAN, and a calculation can end in one that is up to 0.1 eV per atom above the lowest, with another gap and another ranking of the magnetic orders.", "The ground state's moments on uranium are the spins alone, without the orbital moments that spin–orbit coupling brings. The real moments on uranium, and their order, may be quite different, or they may vanish.", "r²SCAN puts the filled 5f levels of uranium too high and the empty ones too low, so the real gap may be much wider than r²SCAN's, as it was by 1.5 to 2 eV in our tests of three dioxides.", "r²SCAN+rVV10 can choose the wrong magnetic order, or give one to a crystal that really has none."], "caution": "Some of these results are doubtful; see the notes after them.", "values": {"electron_mass_mₑ": 9.2, "electron_masses_by_direction_mₑ": {"at 18° from a": 6.2, "at 18° from the normal to the ab plane": 8.6, "along b": 21}, "electron_mass_within_layers_mₑ": 7.2, "electron_density_of_states_mass_mₑ": 9.1, "effective_density_of_conduction_states_at_300_K_per_cm3": 6.9e+20, "distance_to_the_next_conduction_band_of_its_spin_eV": 0.0, "hole_mass_mₑ": 1.3, "hole_masses_by_direction_mₑ": {"along b": 0.72, "at 14° from the normal to the ab plane": 1.6, "at 14° from a": 3.0}, "hole_mass_within_layers_mₑ": 2.1, "hole_density_of_states_mass_mₑ": 1.5, "effective_density_of_valence_states_at_300_K_per_cm3": 4.5e+19, "distance_to_the_next_valence_band_of_its_spin_eV": 0.1}, "structure": {"cell": {"a": 8.327, "b": 12.299, "c": 7.466, "beta": 105.88}, "sites": [["K", "2a", 0, 0, 0], ["U", "2d", 0, 0.5, 0.5], ["I", "4i", 0.2343, 0, 0.684], ["I", "8j", 0.1739, 0.3295, 0.7537]], "relaxed_in": "r²SCAN+rVV10", "starting_structure": "a calculated one from the Alexandria database"}, "ground_state": {"method": "r²SCAN+rVV10", "program": "dft", "energy_above_hull_meV_per_atom": 20, "magnetic_order": "antiferromagnetic"}, "notes_on_the_results": {"notes": ["The magnetic cell is twice as large as the crystal's primitive cell. That folds the bands, so the next band can be the same one, brought from another wavevector."], "on_the_method": {"known_error": "We have no test on magnets or on bands as narrow as its electrons', whose masses depend strongly on the functional, and whose real carriers often hop as small polarons."}}, "run_times": {"this_property": ["r²SCAN+rVV10 single point with band energies, 5 runs (16 atoms, 64 k-points, spin-polarised): from 58 s (bands at 267 k-points) to 1.8 min (bands at 222 k-points) on 16 vCPUs, summing to 6.9 min.", "BoltzTraP2, band interpolation and Boltzmann transport (16 atoms, 26 bands, 485 irreducible k-points): 6 s on 4 vCPUs (AMD EPYC).", "Together these used 1.8 vCPU-hours."]}}